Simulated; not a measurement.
{"formula": "SrCu2O3", "space_group": "Cmmm", "property": "electronic permittivity and Born charges", "method": {"name": "HSE06 perturbation theory, with the ions held, on the structure from r²SCAN, in its magnetic order and averaged over that order's domains", "program": "dft", "known_error": "In our tests of HSE06 on 15 magnetic insulators, beside four in which it gave no value or didn't finish, the electronic permittivity was typically 6% from the measured one, and no crystal's mean error was much over 10%, except in two compounds of Eu, whose values were 20 and 51% too high."}, "notes": ["The indices and the reflectance, at normal incidence, hold well below the gap and above the vibrations, and the polarisability is by Clausius and Mossotti's relation. A single permittivity is a mean over directions, and the single index and the reflectance follow from the mean electronic permittivity. The principal indices are listed lowest first, and the birefringence is their spread.", "Tensors have x along a and y in the plane of a and b, and a Born tensor is that of the atom at its site's listed position, with a row for each direction of the field. An element's sites are numbered in the structure's order.", "The structure's stability wasn't tested in HSE06.", "The remaining notes are on the crystal's structure and ground state.", "The measured crystal that matches it was made under high pressure, and may be only metastable at normal pressure.", "r²SCAN can choose the wrong magnetic order, or give one to a crystal that really has none."], "caution": "Some of these results are doubtful; see the notes after them.", "values": {"electronic_permittivity": 4.57, "refractive_index": 2.14, "principal_refractive_indices": [1.804, 2.179, 2.391], "birefringence": 0.587, "reflectance_below_the_gap": 0.132, "electronic_polarisability_Å3_per_formula_unit": 10.3, "electronic_permittivity_tensor": [[5.72, 0, 0], [0, 4.75, 0], [0, 0, 3.25]], "born_charges_e": [{"site": "Sr", "mean": 2.56, "tensor": [[2.29, 0, 0], [0, 2.5, 0], [0, 0, 2.89]]}, {"site": "Cu", "mean": 1.83, "tensor": [[2.62, 0, 0], [0, 2.38, 0], [0, 0, 0.5]]}, {"site": "O1", "mean": -2.13, "tensor": [[-1.83, 0, 0], [0, -2.95, 0], [0, 0, -1.6]]}, {"site": "O2", "mean": -2.05, "tensor": [[-2.85, 0, 0], [0, -2.15, 0], [0, 0, -1.14]]}]}, "structure": {"cell": {"a": 3.919, "b": 11.526, "c": 3.505}, "sites": [["Sr", "2a", 0, 0, 0], ["Cu", "4j", 0, 0.3347, 0.5], ["O", "2c", 0.5, 0, 0.5], ["O", "4j", 0, 0.1703, 0.5]], "relaxed_in": "r²SCAN", "starting_structure": "a calculated one from the Materials Project"}, "ground_state": {"method": "r²SCAN", "program": "dft", "energy_above_hull_meV_per_atom": 8, "magnetic_order": "antiferromagnetic"}, "notes_on_the_results": {"notes": ["Where the gap without exact exchange is narrow or closed, as it is here, HSE06's electronic permittivity can be far off.", "The remaining notes are on the crystal's structure and ground state.", "The crystal's relaxation began in space group Pmmn with 12 atoms in the primitive cell, and ended within 0.03 Å of the higher symmetry of space group Cmmm.", "Without a U, the gap in r²SCAN of a compound with moments on an open d shell can be several times too narrow."]}, "run_times": {"this_property": ["HSE06 single point (24 atoms, 24 k-points, spin-polarised): 4.3 min on 16 vCPUs (AMD EPYC).", "HSE06 DFPT permittivity and Born charges with their ground state (24 atoms, 24 k-points, spin-polarised): 45 min on 16 vCPUs (Intel Xeon).", "Together these used 13 vCPU-hours."]}}